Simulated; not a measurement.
{"formula": "Ti2Ir5AlB2", "space_group": "P4/mbm", "property": "orbital make-up of the electronic states", "method": {"name": "r²SCAN, with Löwdin's projections of the states", "program": "our DFT code", "known_error": "In our tests on 61 crystals, our DFT code and VASP agreed within 0.05 eV on a centre and 1 point on a share nine times in ten, but another choice of orbitals often changes a share by 10 to 60% of itself, and typically moves a centre by 0.1 eV, or by 0.3 for an early metal's d and 0.7 for a metal's p."}, "notes": ["Our DFT code projects the states on free atoms' orbitals, made orthogonal by Löwdin's method, and our own script averages over energy, so counts and shares are approximate.", "A shell's centre is the mean energy of the middle 80% of its filled states, over all its element's atoms, and its marks are the means around their 10% and 90% points. Its count includes its share of the bonds, so a formally empty shell has one too.", "Energies are from the Fermi level, and states are counted down to −12 eV, or −17 for Ti 3d, Al 3p and B 2p. A shell may have gaps between its marks, so its centre is a mean and needn't be a level. Weight in a distant band can pull a mark far out, and the centre too.", "Densities of states are of both spins, and are converged to about 5%, except beside narrow peaks and in dips. Those at the Fermi level are averaged over about 0.1 eV, so beside a steep edge they take in its tail.", "The rest of the states lies in shells that aren't named, such as most elements' outer s, or in no orbital, as between the atoms. Most metals' empty p shells aren't projected on, so their neighbours' counts and shares take in part of that weight.", "These states are calculated without spin–orbit coupling, which would split Ir 5d."], "caution": "The crystal's structure or ground state is in some doubt; see the notes after the results.", "structure": {"cell": {"a": 9.176, "c": 3.039}, "sites": [["Ti", "4g", 0.1758, 0.6758, 0], ["Ir", "2c", 0, 0.5, 0.5], ["Ir", "8j", 0.0714, 0.2143, 0.5], ["Al", "2a", 0, 0, 0], ["B", "4g", 0.3759, 0.8759, 0]], "relaxed_in": "r²SCAN", "starting_structure": "a calculated one from the Alexandria database"}, "values": {"filled_shells": {"Ti 3d": {"electrons_per_atom": 2.8, "centre_eV": -3.1, "lower_mark_eV": -6.5, "upper_mark_eV": -0.6}, "Ir 5d": {"electrons_per_atom": 7.9, "centre_eV": -4.37, "lower_mark_eV": -7.3, "upper_mark_eV": -2.0}, "Al 3p": {"electrons_per_atom": 2.3, "centre_eV": -5.1, "lower_mark_eV": -8.7, "upper_mark_eV": -2.2}, "B 2p": {"electrons_per_atom": 2.6, "centre_eV": -6.12, "lower_mark_eV": -8.7, "upper_mark_eV": -2.4}}, "states_at_the_fermi_level_per_eV_per_atom": 0.41, "mean_states_per_eV_per_atom_in_ranges_from_the_fermi_level": {"−1.5 to 0 eV": 0.26, "−0.3 to 0 eV": 0.31, "0 to 0.3 eV": 0.76, "0 to 1.5 eV": 1.0}, "shares_at_the_fermi_level_percent": {"Ir 5d": 52, "Ti 3d": 36, "B 2p": 3, "Al 3p": 2, "the rest": 7}, "states_at_the_fermi_level_per_eV_per_atom_of_its_element": {"Ti 3d": 0.73, "Ir 5d": 0.42, "Al 3p": 0.09, "B 2p": 0.069}}, "ground_state": {"method": "r²SCAN", "program": "our DFT code", "energy_above_hull_meV_per_atom": 71, "magnetic_order": "antiferromagnetic", "kind_of_order_is_decided_in_this_method": false}, "notes_on_the_results": {"notes": ["Within 1.5 eV of the Fermi level the density of states, per eV and atom and averaged over about 0.1 eV, is highest (1.38) at +0.45 eV. Within 1.5 eV of the Fermi level it is lowest (0.17) at −0.50 eV.", "The remaining notes are on the crystal's structure and ground state.", "The magnetic order is undecided, since the lowest states are too close to rank with confidence. DFT often gives a metal weak moments that the real one lacks, so this one's may not be real."]}, "run_times": {"this_property": ["Our DFT code, r²SCAN single point with density of states (20 atoms, 192 k-points, 1,078-point k-mesh for the density of states, spin-polarised): 9.3 min on 16 vCPUs (Intel Xeon)."]}}